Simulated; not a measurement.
{"formula": "RbNiF3", "space_group": "P6_3/mmc", "property": "Bader charges", "method": {"name": "r²SCAN+U (U = 2.4 eV on Ni), with Bader's analysis of the density", "program": "our DFT code", "known_error": "In our tests on over 100 crystals, our DFT code's and VASP's mean charges of an element differed by 0.01 e in the median, and by about 0.3 e at most, in perchlorates, where our DFT code's match a calculation with all the electrons."}, "notes": ["A Bader charge is not an oxidation state: in a salt it's usually smaller, and in an alloy it also counts how the atoms share the space.", "Our own script averages the atoms' charges, and gives any maximum of the density on a bond between two like atoms of a non-metal or metalloid to those atoms.", "The remaining notes are on the crystal's structure and ground state.", "In our tests on five chlorides and bromides, the gap in r²SCAN with a U was up to 1.5 eV too narrow. We have tested no fluoride, whose gap may be several eV too narrow.", "r²SCAN+U can choose the wrong magnetic order, or give one to a crystal that really has none."], "values": {"mean_charges_e": {"Rb": 0.91, "Ni": 1.48, "F": -0.8}, "mean_basin_volumes_Å3": {"Rb": 22.3, "Ni": 8.7, "F": 13.2}}, "structure": {"cell": {"a": 5.846, "c": 14.312}, "sites": [["Rb", "2b", 0, 0, 0.25], ["Rb", "4f", "1/3", "2/3", 0.0934], ["Ni", "2a", 0, 0, 0], ["Ni", "4f", "1/3", "2/3", 0.6554], ["F", "6h", 0.5174, 0.0348, 0.25], ["F", "12k", 0.1657, 0.3314, 0.5799]], "relaxed_in": "r²SCAN+U (U = 2.4 eV on Ni)", "starting_structure": "a measured one from the Crystallography Open Database"}, "ground_state": {"method": "r²SCAN+U", "program": "our DFT code", "energy_above_hull_meV_per_atom": 0, "magnetic_order": "ferrimagnetic"}, "run_times": {"this_property": ["Our DFT code, r²SCAN+U single point with Bader charges (30 atoms, 147 k-points, spin-polarised): 33 s on 16 vCPUs (AMD EPYC)."]}}